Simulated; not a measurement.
{"formula": "DyMn2O5", "space_group": "Pbam", "property": "surface energy and band edges", "of": {"face": "(0 1 0)", "terminations": ["Mn, with O at 0.71 Å beneath it as cut", "Dy, with 2 O at 0.29 Å beneath it as cut"]}, "method": {"name": "r²SCAN+U (U = 1.7 eV on Mn) on a slab", "program": "our DFT code", "known_error": "Magnets with a gap are untested, and on ten faces of other crystals ionisation energies were on average 0.8 eV too low in r²SCAN and 0.4 eV off in HSE06, and up to 1.7 and 1.1 too low. No slab in those tests had a U."}, "notes": ["The slab was started in the crystal's magnetic order, and no other was tried at the face.", "The band edges are the crystal's own, and leave out the face's states in the gap, which either side may hold.", "The moments are sizes, for each element's outermost atoms, however deep those lie. Each is within a sphere whose radius is about 0.4 of its atom's shortest bond, so a change in that bond at the face changes the value by that alone.", "The cut breaks 9.7 Dy–O (2.32 to 2.41 Å) and 9.7 Mn–O (1.91 Å) bonds per nm², for the two new faces together.", "The slab's two sides differ, so its energy and stress are their means, and any pair of numbers is in the order of the terminations.", "The band edges leave out the 4f levels of Dy, which may really lie in the gap and set the ionisation energy or the affinity.", "The slab is bare and stoichiometric. A learned potential (PET-OMat) chose its cut and starting positions, from which r²SCAN+U relaxed it, with its middle held. A reconstruction may have been missed.", "The remaining notes are on the crystal's structure and ground state.", "Dy is calculated as trivalent, with its 4f electrons held in the core, so their moment and levels are left out. Its PAW file is pslibrary's, regenerated with an added f projector that was set by agreement with VASP.", "In our tests on oxides, the gap in r²SCAN with a U missed measured ones by 0.5 eV on average, and was about as often too wide as too narrow.", "r²SCAN+U can choose the wrong magnetic order, or give one to a crystal that really has none."], "caution": "Some of these results are doubtful; see the notes after them.", "structure": {"cell": {"a": 7.243, "b": 8.485, "c": 5.684}, "sites": [["Dy", "4g", 0.1369, 0.3287, 0], ["Mn", "4e", 0, 0, 0.2546], ["Mn", "4h", 0.0869, 0.6509, 0.5], ["O", "4f", 0, 0.5, 0.271], ["O", "4g", 0.163, 0.056, 0], ["O", "4h", 0.1513, 0.0676, 0.5], ["O", "8i", 0.1055, 0.7939, 0.2423]], "relaxed_in": "r²SCAN+U (U = 1.7 eV on Mn)", "starting_structure": "a calculated one from the Materials Project", "slab": {"atoms": 128, "thickness_A": 33.9, "surface_cell": {"a": 5.68, "b": 7.24, "gamma": 90.0}}}, "values": {"mean_surface_energy_J_per_m2": 1.77, "ionisation_energy_eV": [5.74, 4.56], "electron_affinity_eV": [3.98, 2.8], "empty_surface_states_below_conduction_bottom_eV": 0.98, "mean_tensile_surface_stress_averaged_over_directions_N_per_m": 0.7, "outer_atoms_move_out_from_slab_middle_A": [{"Mn": -0.66}, {"Dy": -0.23}], "moment_within_spheres_of_topmost_atoms_μB": [{"Mn": 3.11}, {"Mn": 3.21}], "their_moment_within_spheres_in_the_crystal_μB": [{"Mn": 3.26}, {"Mn": 3.26}]}, "ground_state": {"method": "r²SCAN+U", "program": "our DFT code", "energy_above_hull_meV_per_atom": 0, "magnetic_order_without_4f_moments": "antiferromagnetic"}, "notes_on_the_results": {"notes": ["Relaxing moves Mn atoms by up to 1.1 Å, so the values are of a face that has rearranged, and may no longer end as it was cut.", "A calculation of the band edges in HSE06 failed.", "In the slab's middle, the orbitals that have a U started from the crystal's own filling. Near its faces they went on from a thinner slab's, which had started from that too. The free atoms were slightly shaken. Some or all of the outer Mn ions ended in another filling than the crystal's. The outer ions' other fillings weren't searched, and one may lie lower.", "Another cut of this face, which the learned potential puts about as low or lower, wasn't calculated to the end or failed a check."]}, "run_times": {"this_property": ["The learned potential PET-OMat, first guess at the structure, which DFT may not use (64 atoms): 19 s on 4 vCPUs (AMD EPYC).", "The learned potential PET-OMat, screening and relaxations of candidate slabs, 5 runs: from 12 s (at most 96 atoms) to 10 min (at most 200 atoms, 8 faces) on 16 vCPUs, summing to 17 min.", "Our DFT code, r²SCAN+U relaxation in a fixed cell, 13 runs (spin-polarised): from 2.0 min (128 atoms, 3 k-points, cell with vacuum, 6 steps) to 34 min (192 atoms, 4 k-points, cell with vacuum, 7 steps) on 16 vCPUs, summing to 2.1 h.", "Our DFT code, r²SCAN+U single point, 24 runs (spin-polarised): from 20 s (64 atoms, 24 k-points) to 22 min (192 atoms, 10 k-points, cell with vacuum) on 16 vCPUs, summing to 2.5 h.", "Our DFT code, r²SCAN+U single point, 5 runs (spin-polarised, cell with vacuum): from 15 min (128 atoms, 80 k-points) to 63 min (192 atoms, 30 k-points) on 32 vCPUs, summing to 2.8 h.", "Our DFT code, r²SCAN+U single point with band energies, 5 runs (spin-polarised): from 29 s (64 atoms, 12 k-points, bands at 1 k-point) to 34 min (128 atoms, 20 k-points, bands at 29 k-points, cell with vacuum) on 16 vCPUs, summing to 96 min.", "Our DFT code, HSE06 single point with band energies (64 atoms, 8 k-points, bands at 3 k-points, spin-polarised): 29 min on 32 vCPUs (Intel Xeon).", "Our DFT code, HSE06 single point, 3 runs (128 atoms, 3 k-points, spin-polarised, cell with vacuum): 98 min to 7.8 h each on 32 vCPUs, summing to 15 h.", "Our DFT code, HSE06 single point, unfinished (64 atoms, 9 k-points, spin-polarised, cell with vacuum): 20 h on 16 vCPUs (Intel Xeon).", "Together these used 1023 vCPU-hours.", "These runs were for 6 cuts of its faces together."]}}